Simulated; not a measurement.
{"formula": "BaTeSe3", "space_group": "P2_1/m", "property": "band gap under pressure", "method": {"name": "r²SCAN+rVV10, from cells of slightly less and more volume with the shape and atoms relaxed, at 0 K", "program": "dft", "known_error": "In our tests of r²SCAN on nine mostly stiff crystals without moments, the gap's dE/d ln V was on average 1.0 eV from the measured one and its dE/dP 7 meV per GPa, though a soft crystal's error per GPa can be many times that."}, "notes": ["The slopes leave out spin–orbit coupling, which can change them.", "The remaining notes are on the crystal's structure and ground state.", "Without spin–orbit coupling, a narrow gap in r²SCAN+rVV10 of a compound of Sb, Te, Hg or Tl can be too wide as well as too narrow."], "caution": "Some of these results are doubtful; see the notes after them.", "values": {"gap_slope_with_pressure_meV_per_GPa": -58.3, "gap_slope_with_log_volume_eV": 1.38, "least_direct_gap_slope_with_log_volume_eV": 1.38, "hydrostatic_bulk_modulus_GPa": 23.7}, "structure": {"cell": {"a": 6.071, "b": 7.195, "c": 7.576, "beta": 107.85}, "sites": [["Ba", "2e", 0.1831, 0.25, 0.2928], ["Te", "2e", 0.4667, 0.25, 0.8763], ["Se", "2e", 0.8636, 0.25, 0.8421], ["Se", "4f", 0.3055, 0.5242, 0.6727]], "relaxed_in": "r²SCAN+rVV10", "starting_structure": "a calculated one from the Alexandria database"}, "ground_state": {"method": "r²SCAN+rVV10", "program": "dft", "energy_above_hull_meV_per_atom": 35, "band_gap_eV": 0.95, "band_gap_with_spin_orbit_eV": 0.94, "magnetic_order": "none"}, "notes_on_the_results": {"notes": ["With 2% less and more volume (steps of 0.02 in ln V), and the shape and atoms relaxed, the pressure changes by +0.51 and −0.44 GPa, which is a bulk modulus of 23.7 GPa. Each 1% of volume changes a by 0.27%, b by 0.19% and c by 0.66%, and the angles too.", "The r²SCAN+rVV10 gap changes by −25 meV when squeezed and by +31 meV when stretched, so dE/d ln V is 1.38 eV and dE/dP is −58.3 meV per GPa.", "The gap stays direct, so the least direct gap has nearly the same slope.", "Its elastic constants didn't settle whether the structure is mechanically stable, and these results are for it with its symmetry kept.", "The remaining notes are on the crystal's structure and ground state.", "The crystal lies 35 meV per atom above another structure of this formula, one built by analogy with a form of BaTeS₃, in space group Pnma."]}, "run_times": {"this_property": ["r²SCAN+rVV10 relaxation in a fixed cell, 7 runs (10 atoms, 120 k-points): from 11 s (2 steps) to 26 s (4 steps) on 16 vCPUs, summing to 2.0 min.", "r²SCAN+rVV10 single point with band energies, 3 runs (10 atoms, bands at 50 k-points): from 6 s to 13 s (both of those: 30 k-points) on 16 vCPUs, summing to 29 s.", "Together these used 40 vCPU-minutes."]}}